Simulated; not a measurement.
{"formula": "ScMn6Ge6", "space_group": "P6/mmm", "property": "electric field gradients and quadrupole couplings", "method": {"name": "r²SCAN", "program": "dft", "known_error": "In our tests on 74 crystals, none a known magnet or with a U, 83 quadrupole couplings lay typically 10% from the measured ones, but small ones can be far off, and in four salts with nearly degenerate d orbitals Fe's Mössbauer splittings were mostly 1.6 to 3 times too large."}, "notes": ["The gradients are for atoms at rest. Vzz is the tensor's principal value of largest size. A coupling is the size of eQVzz/h, for the isotope's tabulated quadrupole moment Q (Stone, IAEA, INDC(NDS)-0833, 2021). A site's number counts its element's sites in the structure's order.", "The gradients are those of the magnetic state, whose order, uneven filling of the orbitals or slight distortion can give a site a gradient or an asymmetry that the structure's symmetry forbids. Where it makes a site's atoms differ, the largest is given. An NQR line leaves out the hyperfine field of that order, which would split it.", "The remaining notes are on the crystal's structure and ground state.", "r²SCAN can give a metal moments that are too large, or that the real one lacks, and can choose the wrong order."], "caution": "Some of these results are doubtful; see the notes after them.", "values": {"sites": {"Sc": {"Vzz_1e21_V_per_m2": -0.85, "asymmetry": 0.0, "Vzz_axis": "along c (towards a neighbouring Ge)", "isotope": "45Sc", "quadrupole_coupling_size_MHz": 4.51, "highest_NQR_line_MHz": 0.967}, "Mn": {"Vzz_1e21_V_per_m2": -4.86, "asymmetry": 0.66, "isotope": "55Mn", "quadrupole_coupling_size_MHz": 38.8, "highest_NQR_line_MHz": 10.9}, "Ge1": {"Vzz_1e21_V_per_m2": -11.2, "asymmetry": 0.0, "isotope": "73Ge", "quadrupole_coupling_size_MHz": 53.0, "highest_NQR_line_MHz": 8.83}, "Ge2": {"Vzz_1e21_V_per_m2": -17.4, "asymmetry": 0.0, "isotope": "73Ge", "quadrupole_coupling_size_MHz": 82.4, "highest_NQR_line_MHz": 13.7}, "Ge3": {"Vzz_1e21_V_per_m2": -2.69, "asymmetry": 0.0, "isotope": "73Ge", "quadrupole_coupling_size_MHz": 12.7, "highest_NQR_line_MHz": 2.12}}}, "structure": {"cell": {"a": 5.125, "c": 8.086}, "sites": [["Sc", "1a", 0, 0, 0], ["Mn", "6i", 0.5, 0, 0.2502], ["Ge", "2c", "1/3", "2/3", 0], ["Ge", "2d", "1/3", "2/3", 0.5], ["Ge", "2e", 0, 0, 0.3388]], "relaxed_in": "r²SCAN", "starting_structure": "a measured one from the Crystallography Open Database"}, "ground_state": {"method": "r²SCAN", "program": "dft", "energy_above_hull_meV_per_atom": 3, "magnetic_order": "antiferromagnetic"}, "notes_on_the_results": {"notes": ["At Mn, Ge1, Ge2 and Ge3, a coarser mesh of k-points may change the gradient by up to a quarter, or by 0.04 × 10²¹ V/m² where it is small."]}, "run_times": {"this_property": ["r²SCAN single point with electric field gradients, 2 runs (26 atoms, spin-polarised): 22 s (192 k-points) and 35 s (400 k-points) on 16 vCPUs."]}}